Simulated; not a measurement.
{"formula": "Mg2PdO4", "space_group": "Imma", "property": "large polarons", "method": {"name": "r²SCAN, by Fröhlich's model and Feynman's solution of it, from the band masses, the Born charges and the vibrations at Γ", "program": "dft", "known_error": "In our tests on six simple semiconductors and halides, the electrons' coupling lay within 20% of the value that follows from measurements in five (listed by Devreese, arXiv:cond-mat/0004497) and was half of it in CuCl (whose measured phonon we took from memory), and holes, edges of d or f bands and compounds of Pb, Bi or Po weren't tested."}, "notes": ["Masses are in electron masses, at the polar phonons' energy from each band edge, and α is the Fröhlich coupling. The model leaves out short-range forces, which can trap a carrier whatever its α.", "Here k is in the reciprocal vectors of the cell that is given."], "caution": "Some of these results are doubtful; see the notes after them.", "values": {"electron_frohlich_coupling": 1.31, "electron_polaron_binding_meV": 95, "electron_polaron_mass_m_e": 1.2, "hole_frohlich_coupling": 1.83, "hole_polaron_binding_meV": 136, "hole_polaron_mass_m_e": 2.9, "mean_longitudinal_polar_phonon_meV": 72}, "structure": {"cell": {"a": 5.928, "b": 6.043, "c": 8.519}, "sites": [["Mg", "4c", 0.25, 0.25, 0.25], ["Mg", "4e", 0, 0.25, 0.6425], ["Pd", "4a", 0, 0, 0], ["O", "8h", 0, 0.0194, 0.2355], ["O", "8i", 0.2265, 0.25, 0.0029]], "relaxed_in": "r²SCAN", "starting_structure": "a calculated one, made by putting other elements into a structure from the Materials Project or the Crystallography Open Database and relaxing it with the learned potential PET-OMat"}, "ground_state": {"method": "r²SCAN", "program": "dft", "energy_above_hull_meV_per_atom": 17, "magnetic_order": "none"}, "notes_on_the_results": {"notes": ["ε∞ is 4.92 and ε₀ is 8.97, and 1/ε∞ − 1/ε₀, as a mean over directions, is 0.0945. The longitudinal polar modes that screen most lie between 43 and 88 meV.", "Electrons, at a point near k = (0.5, 0.43, 0): the conductivity mass is 0.96, and α uses ⟨√m⟩² = 1.0. Summed over the polar modes, α is 1.31, and with a mean phonon of 72 meV the length √(ħ/2mω) is 7.2 Å. The polaron is bound by 95.5 meV, and its mass is 1.2.", "Holes, at the zone-boundary point k = (0, 0, 1): the conductivity mass is 1.8, and α uses ⟨√m⟩² = 2.1. Summed over the polar modes, α is 1.83, and with a mean phonon of 72 meV the length √(ħ/2mω) is 5.0 Å. That is only a few atomic spacings, so the model's values are rough. The polaron is bound by 136 meV, and its mass is 2.9. With the band's anisotropy, the coupling is taken to add to the polaron's mass as α = 2.27 would in a round band. By direction and band, the masses run from about 1.1 to 7.9 or more, so one mass stands for them only roughly.", "With so narrow a calculated gap, ε∞ and a light band's mass can be far off, and the polarons' values with them.", "The remaining notes are on the crystal's structure and ground state.", "The crystal lies 17 meV per atom above another structure of this formula, one built by analogy with a form of Ni₂PdO₄, in space group Cmmm.", "In our tests on compounds of Rh, Ir, Pd, Pt or Au with oxygen or a halogen, so narrow a gap in r²SCAN was typically 45 to 65% narrower than HSE06's, which may itself be too wide."]}, "run_times": {"this_property": ["r²SCAN DFPT Γ-point phonons, permittivity and Born charges with their ground state (14 atoms, 144 k-points, further k-points of its own for the field's response): 6 s on one H100 GPU.", "r²SCAN single point with band energies (14 atoms, 4×4×4 k-mesh, bands at 197 k-points): 9 s on 16 vCPUs (Intel Xeon).", "r²SCAN single point with band energies, 4 runs (14 atoms, 4×4×4 k-mesh): from 9 s (bands at 1 k-point) to 16 s (bands at 56 k-points) on 4 vCPUs (Intel Xeon), summing to 45 s.", "Together these used 5.4 vCPU-minutes and 6 s of an H100."]}}